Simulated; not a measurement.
{"formula": "Cs2BrF", "space_group": "P4/nmm", "property": "electric field gradients and quadrupole couplings", "method": {"name": "r²SCAN+rVV10", "program": "dft", "known_error": "In our tests on 74 crystals, 83 quadrupole couplings of various elements lay typically 10% from the measured ones, and within 25% four times in five, though small ones can be far off."}, "notes": ["The gradients are for atoms at rest. Vzz is the tensor's principal value of largest size. A coupling is the size of eQVzz/h, for the isotope's tabulated quadrupole moment Q (Stone, IAEA, INDC(NDS)-0833, 2021). A site's number counts its element's sites in the structure's order.", "The remaining notes are on the crystal's structure and ground state.", "The gap of a halide in r²SCAN+rVV10 is typically 25 to 35% too narrow, by our tests."], "values": {"sites": {"Cs1": {"Vzz_1e21_V_per_m2": 9.17, "asymmetry": 0.0, "isotope": "133Cs", "quadrupole_coupling_size_MHz": 0.761, "highest_NQR_line_MHz": 0.163}, "Cs2": {"Vzz_1e21_V_per_m2": -11.8, "asymmetry": 0.0, "isotope": "133Cs", "quadrupole_coupling_size_MHz": 0.977, "highest_NQR_line_MHz": 0.209}, "Br": {"Vzz_1e21_V_per_m2": -1.43, "asymmetry": 0.0, "Vzz_axis": "along c (towards a neighbouring Cs)", "isotope": "79Br", "quadrupole_coupling_size_MHz": 10.7, "highest_NQR_line_MHz": 5.33}, "F": {"Vzz_1e21_V_per_m2": -0.22, "asymmetry": 0.0}}}, "structure": {"origin_choice": 2, "cell": {"a": 5.341, "c": 10.458}, "sites": [["Cs", "2a", 0.75, 0.25, 0], ["Cs", "2c", 0.25, 0.25, 0.3538], ["Br", "2c", 0.25, 0.25, 0.7052], ["F", "2c", 0.25, 0.25, 0.0967]], "relaxed_in": "r²SCAN+rVV10", "starting_structure": "a calculated one from the Alexandria database"}, "ground_state": {"method": "r²SCAN+rVV10", "program": "dft", "energy_above_hull_meV_per_atom": 46, "magnetic_order": "none"}, "notes_on_the_results": {"notes": ["By Löwdin's projections, Br's p orbital along the axis of Vzz holds 1.82 electrons, and the two across it 1.82 each on average. These counts move charge from anions to cations, so they compare only between sites with like neighbours, and to about 0.03 electron. In our tests an imbalance of under 0.2 electron followed the gradient poorly."]}, "run_times": {"this_property": ["r²SCAN+rVV10 single point with electric field gradients (8 atoms, 128 k-points): 22 s on 4 vCPUs (Intel Xeon).", "r²SCAN+rVV10 single point (8 atoms, 128 k-points): 22 s on 4 vCPUs (Intel Xeon).", "Together these used 2.9 vCPU-minutes."]}}